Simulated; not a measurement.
{"formula": "SiO2", "space_group": "I-43m", "property": "elastic stiffness", "method": {"name": "r²SCAN, from the stresses under strains of about 1% with the atoms relaxed, at 0 K", "program": "dft", "known_error": "In our tests of r²SCAN on semiconductors and insulators without moments, the bulk modulus was typically 6% from the measured one (167 crystals), and the shear modulus 4%, mostly too high (57)."}, "notes": ["The constants are the independent ones, in Voigt's notation.", "The first three moduli are a polycrystal's, as Hill's means of Reuss's and Voigt's bounds, and they give the sound speeds and the Debye temperature. The hydrostatic bulk modulus is a single crystal's, in the limit of zero pressure. The minimum conductivity is Cahill's estimate of what vibrations alone would carry in the same solid fully disordered, at high temperature, and isn't the crystal's.", "An elastically stable crystal can still have unstable vibrations.", "The remaining notes are on the crystal's structure and ground state.", "The gap in r²SCAN is typically 20 to 30% too narrow, by our tests."], "caution": "The crystal's structure or ground state is in some doubt; see the notes after the results.", "structure": {"cell": {"a": 8.774}, "sites": [["Si", "12d", 0.25, 0.5, 0], ["O", "24g", 0.1452, 0.1452, 0.4597]], "relaxed_in": "r²SCAN", "starting_structure": "a calculated one from the Materials Project"}, "values": {"bulk_modulus_GPa": 19.6, "shear_modulus_GPa": 24.1, "young_modulus_GPa": 51.3, "poisson_ratio": 0.06, "elastically_stable": true, "elastic_constants_GPa": {"C11": 61.6, "C12": -1.4, "C44": 20.2}, "density_g_per_cm3": 1.77, "hydrostatic_bulk_modulus_GPa": 19.6, "bulk_modulus_bounds_GPa": [19.6, 19.6], "shear_modulus_bounds_GPa": [23.5, 24.7], "universal_anisotropy_index": 0.25, "bulk_over_shear_modulus": 0.81, "young_moduli_along_x_y_z_GPa": [61.5, 61.5, 61.5], "linear_compressibilities_along_x_y_z_per_TPa": [17.0, 17.0, 17.0], "longitudinal_sound_speed_km_per_s": 5.4, "transverse_sound_speed_km_per_s": 3.69, "mean_sound_speed_km_per_s": 4.02, "debye_temperature_K": 450, "minimum_lattice_thermal_conductivity_W_per_m_K": 1.0}, "measured": ["Measured on SiO2 (amorphous): Debye temperature 495 K (from elastic constants, low-temperature limit).", "Measured on SiO2 (hexagonal, P3121): Debye temperature 602 K (from elastic constants, from elastic data).", "Measured on SiO2 (amorphous): Debye temperature 494 K (from elastic constants, Spectrosil fused silica, sound velocities).", "Measured on SiO2 (amorphous): Poisson's ratio 0.17 (glass).", "Measured on SiO2 (amorphous): Poisson's ratio 0.17.", "Measured on SiO2 (amorphous, fused silica): Young's modulus 72 GPa (fibre).", "Measured on SiO2 (amorphous, fused quartz): Young's modulus 70 GPa.", "Measured on SiO2 (amorphous, vitreous): Young's modulus 73 GPa (298 K).", "Measured on SiO2 (amorphous, fused silica): bulk modulus 36.6 GPa.", "Measured on SiO2 (P42/mnm): bulk modulus 300 GPa (polycrystal, ultrasonic velocities and Archimedes density).", "Measured on SiO2 (α-quartz): bulk modulus 37.8 GPa (298 K, adiabatic, isotropic average).", "Measured on SiO2 (phase not stated): density 2.65 g/cm³ (crystalline).", "Measured on SiO2 (amorphous, fused quartz): density 2200 kg/m³ (298 K).", "Measured on SiO2 (hexagonal): density 2650 kg/m³ (298 K).", "Measured on SiO2 (amorphous): longitudinal speed of sound 5.95 km/s (isotropic glass).", "Measured on SiO2 (quartz, P3121): longitudinal speed of sound 5900 m/s.", "Measured on SiO2 (amorphous): longitudinal speed of sound 5968 m/s (293 K).", "Measured on SiO2 (C2/c): mean speed of sound 5.042 km/s (measured elastic constants).", "Measured on SiO2 (amorphous, fused silica): shear modulus 32 GPa.", "Measured on SiO2 (amorphous, fused quartz): shear modulus 31 GPa (293 K).", "Measured on SiO2 (amorphous, silica glass): shear modulus 31.2 GPa.", "Measured on SiO2 (P3121): transverse speed of sound 4.09 km/s (295 K, Voigt-Reuss-Hill average of measured elastic constants).", "Measured on SiO2 (amorphous): transverse speed of sound 3764 m/s (293 K).", "Measured on SiO2 (amorphous): transverse speed of sound 3.77 km/s."], "ground_state": {"method": "r²SCAN", "program": "dft", "energy_above_hull_meV_per_atom": 16, "magnetic_order": "none"}, "notes_on_the_results": {"notes": ["The remaining notes are on the crystal's structure and ground state.", "The crystal lies 16 meV per atom above another structure of this formula, a measured one (COD 9005017) in space group P3_221."]}, "run_times": {"this_property": ["r²SCAN relaxation in a fixed cell for the elastic constants, 2 runs (18 atoms, 4×4×4 k-mesh, 6 steps): 17 s each on 16 vCPUs (AMD EPYC).", "r²SCAN relaxation in a fixed cell for the elastic constants (18 atoms, 4×4×4 k-mesh, 1 step): 11 s on 4 vCPUs (AMD EPYC).", "Together these used 9.8 vCPU-minutes."]}}